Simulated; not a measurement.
{"formula": "ScHf2Pt3", "space_group": "Pmmn", "property": "Bader charges", "method": {"name": "r²SCAN, with Bader's analysis of the density", "program": "our DFT code", "known_error": "In our tests on over 100 crystals, our DFT code's and VASP's mean charges of an element differed by 0.01 e in the median, and by about 0.3 e at most, in perchlorates, where our DFT code's match a calculation with all the electrons."}, "notes": ["Sites are numbered by element in the order of the structure's list, and are given only where an element's atoms differ by 0.05 e or more.", "A Bader charge is not an oxidation state: in a salt it's usually smaller, and in an alloy it also counts how the atoms share the space.", "Our own script averages the atoms' charges, and gives any maximum of the density on a bond between two like atoms of a non-metal or metalloid to those atoms.", "Electrons between the atoms, as in an electride, count as an atom's unless the density has a maximum there.", "The values leave out spin–orbit coupling."], "values": {"mean_charges_e": {"Sc": 1.67, "Hf": 1.85, "Pt": -1.79}, "charges_of_unlike_sites_e": {"Pt1": -1.82, "Pt2": -1.77}, "mean_basin_volumes_Å3": {"Sc": 10.5, "Hf": 12.9, "Pt": 25.0}}, "structure": {"origin_choice": 2, "cell": {"a": 4.57, "b": 14.068, "c": 3.465}, "sites": [["Sc", "2a", 0.25, 0.25, 0.0434], ["Hf", "4e", 0.25, 0.586, 0.9941], ["Pt", "2b", 0.25, 0.75, 0.3892], ["Pt", "4e", 0.25, 0.0731, 0.4325]], "relaxed_in": "r²SCAN", "starting_structure": "a calculated one from the Alexandria database"}, "ground_state": {"method": "r²SCAN", "program": "our DFT code", "energy_above_hull_meV_per_atom": 110, "magnetic_order": "none"}, "run_times": {"this_property": ["Our DFT code, r²SCAN single point with Bader charges (12 atoms, 432 k-points): 31 s on 16 vCPUs (Intel Xeon)."]}}